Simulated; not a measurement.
{"formula": "Pr2Co2SiC", "space_group": "Immm", "property": "magnetic ordering temperature, exchange couplings and magnons", "method": {"name": "r²SCAN linear response, with a classical Monte Carlo", "program": "Our DFT code and UppASD 6.0.2"}, "notes": ["The spins are turned slightly, with all the electrons free to relax, and the energy is mapped on E = −Σ J e·e over pairs of unit vectors, so a positive J favours parallel spins.", "The model leaves out anisotropy, which can hold a collinear order against a small gain.", "The Curie–Weiss temperature is much rougher than an ordering temperature, and can have the wrong sign where couplings compete.", "A coupling's neighbours are the number of such pairs that an atom of its first site has, on average.", "The remaining notes are on the crystal's structure and ground state.", "Pr is calculated as trivalent, with its 4f electrons held in the core, so their moment and levels are left out. Its PAW file is pslibrary's, regenerated with an added f projector that was set by agreement with VASP.", "r²SCAN can give a metal moments that are too large, or that the real one lacks, and can choose the wrong order."], "caution": "Some of these results are doubtful; see the notes after them.", "structure": {"cell": {"a": 3.918, "b": 6.055, "c": 9.14}, "sites": [["Pr", "4i", 0, 0, 0.3095], ["Co", "4g", 0, 0.2066, 0], ["Si", "2b", 0, 0.5, 0.5], ["C", "2d", 0.5, 0, 0.5]], "relaxed_in": "r²SCAN", "starting_structure": "a measured one from the Crystallography Open Database"}, "values": {"neel_temperature_without_4f_moments_K": null, "mean_field_temperature_without_4f_moments_K": null, "curie_weiss_temperature_without_4f_moments_K": -75, "model_keeps_the_order": false, "magnon_bandwidth_meV": null, "mean_spins_with_what_they_induce_μB": {"Co": 0.72}, "chief_couplings": [{"pair": "Co–Co", "distance_Å": 2.5, "neighbours": 1, "spins": "opposed", "J_meV": 11.7}, {"pair": "Co–Co", "distance_Å": 3.55, "neighbours": 1, "spins": "parallel", "J_meV": -2.1}, {"pair": "Co–Co", "distance_Å": 3.92, "neighbours": 2, "spins": "opposed", "J_meV": -17.9}, {"pair": "Co–Co", "distance_Å": 4.65, "neighbours": 2, "spins": "parallel", "J_meV": 5.8}, {"pair": "Co–Co", "distance_Å": 5.29, "neighbours": 1, "spins": "opposed", "J_meV": -2.9}, {"pair": "Co–Co", "distance_Å": 5.29, "neighbours": 1, "spins": "opposed", "J_meV": -2.0}, {"pair": "Co–Co", "distance_Å": 5.82, "neighbours": 4, "spins": "opposed", "J_meV": -1.8}, {"pair": "Co–Co", "distance_Å": 5.82, "neighbours": 4, "spins": "parallel", "J_meV": 0.2}, {"pair": "Co–Co", "distance_Å": 7.21, "neighbours": 4, "spins": "parallel", "J_meV": 3.4}, {"pair": "Co–Co", "distance_Å": 8.56, "neighbours": 1, "spins": "parallel", "J_meV": -1.9}]}, "ground_state": {"method": "r²SCAN", "program": "our DFT code", "energy_above_hull_meV_per_atom": 0, "magnetic_order_without_4f_moments": "antiferromagnetic"}, "notes_on_the_results": {"notes": ["The state that began with all its spins parallel has moments of quite other sizes, and lies 18 meV per spin above this order in r²SCAN, which is far less than in the model. So its spins don't follow the model, and none of these values can be relied on.", "In this calculation it is a metal. The 4f spins of Pr are left out, since those electrons are held in the core. So these results are for the other spins alone. In the real crystal the 4f spins couple to those, which can change the order, its temperature and its magnons, most where the other spins' own couplings are weak.", "All of one atom's couplings add up to: Co +58.0 meV. In such a sum each counts as positive where it favours this order. The model fades them out between 12 and 24 Å, and each sum is of the faded ones, though the chief couplings are given whole. In the model, parallel spins lie 38 meV per spin above this order, with the structure held.", "Cooled in UppASD, the model ends in a spiral or canted state, 0.37 meV per spin below this order. That gain is 1.3% of the cooled state's energy. In that state the Co–Co pairs at 5.82 Å that are opposed in this order have a mean cosine of 0.00, and the Co–Co pairs at 5.82 Å that are parallel in this order have a mean cosine of 0.00.", "In a classical Monte Carlo (UppASD) the cooled state orders at 133 K, against 225 K in mean field. Since that state isn't the collinear order that was calculated, neither of its temperatures is given as a value. Couplings from small turns may not hold so far from the calculated order, so they suggest only that turning some spins would lower it. In one direction its order has next to no stiffness, since its layers or chains are hardly coupled or since couplings cancel, and a lone layer or chain of such spins never quite orders. So the Monte Carlo's figure is only an estimate: the temperature at which the order spreads across the finite sample that was simulated, or across one of its layers. Whether and where the real crystal orders would depend on its anisotropy and on quantum fluctuations, which are left out.", "The response is on a k-mesh of 512 points, with a smearing of 0.1 eV.", "A metal's distant couplings converge slowly. In our test on 142 metals of up to 16 atoms, by the force theorem, a k-mesh 1.5 times as fine, with the couplings faded out by 36 Å, changed the mean-field temperature by a median 1%. It changed those stiffnesses and magnon speeds that we would give as values by a median 3%, and one in ten by over 14%, and it reversed the order's stability against small turns in 9 of the metals."]}, "run_times": {"this_property": ["Our DFT code, r²SCAN single point (12 atoms, 84 k-points, spin-polarised, light settings): 18 s on 4 vCPUs (AMD EPYC).", "Our DFT code, r²SCAN single point with exchange couplings (12 atoms, 512 k-points, spin-polarised): 15 min on 16 vCPUs (Intel Xeon).", "UppASD, classical Heisenberg Monte Carlo temperature scan with the model's ground state (4 spins and 2,168 couplings per cell, supercells of some thousands of spins): 6.2 min on 2 vCPUs (AMD EPYC).", "Together these used 4.2 vCPU-hours."]}}